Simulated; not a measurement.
{"formula": "KCa4(BO3)3", "space_group": "Ama2", "property": "point defect", "of": {"defect": "K vacancy"}, "method": {"name": "DD-RSH-CAM supercell at one k-point, with the atoms held where r²SCAN left them after a search in PBEsol, and corrected for its size", "program": "VASP 6.6.1, with our DFT code for the band gap and the permittivities, and pydefect 0.10.1 for the correction"}, "notes": ["Charges from +1 to −1 were calculated, in a supercell of 102 atoms whose images lie 10.6 Å apart. There, at one mean-value k-point, away from Γ, VASP relaxed five defect structures with PBEsol, and then, with r²SCAN, the best at each charge that the defect held. A relaxation stops, often at its first step in the second functional, once it is predicted to gain under 4 meV more in the first or 8 meV in the second, and that gain is counted. One that runs out of steps may have up to 50 meV left. The size correction (after Kumagai and Oba) uses a static permittivity of 9 to 25 by axis.", "In our tests on nine oxides of Zn, Cd or main-group metals, DD-RSH-CAM's gap was always wider than the measured one, by 0.7 eV on average. So this gap may be too wide, and levels may lie nearer one edge or both than is given.", "The remaining notes are on the crystal's structure and ground state.", "The gap in r²SCAN is typically 20 to 30% too narrow, by our tests."], "caution": "Some of these results are doubtful; see the notes after them.", "structure": {"cell": {"a": 10.602, "b": 11.477, "c": 6.508}, "sites": [["K", "4b", 0.25, 0.0812, 0.0005], ["Ca", "4a", 0, 0, 0.469], ["Ca", "4b", 0.25, 0.3468, 0.2413], ["Ca", "8c", 0.0288, 0.2866, 0.6102], ["B", "4a", 0, 0, 0.8963], ["B", "4b", 0.25, 0.1211, 0.4438], ["B", "4b", 0.25, 0.3267, 0.8184], ["O", "4a", 0, 0, 0.1063], ["O", "4b", 0.25, 0.0342, 0.586], ["O", "4b", 0.25, 0.3523, 0.6134], ["O", "8c", 0.0264, 0.3983, 0.2909], ["O", "8c", 0.1376, 0.1657, 0.3636], ["O", "8c", 0.1379, 0.3087, 0.924]], "relaxed_in": "r²SCAN", "starting_structure": "a measured one from the Crystallography Open Database"}, "values": {"host_band_gap_eV": 8.54, "stable_charges": null, "transition_levels": [{"charges": "0/-1", "above_valence_band_eV": null, "below_conduction_band_eV": null}]}, "ground_state": {"method": "r²SCAN", "program": "our DFT code", "energy_above_hull_meV_per_atom": 0, "magnetic_order": "none"}, "notes_on_the_results": {"notes": ["VASP then ran DD-RSH-CAM on two of the defect's structures and on the perfect cell, with the atoms held. Those are the states that were stable in r²SCAN or might become so, and the hybrid hasn't tested any other charge. The valence-band top is the perfect cell's highest level, moved by r²SCAN's step from its k-point to the true top, and the gap of 8.5 eV is DD-RSH-CAM's by our DFT code. DD-RSH-CAM's share of exact exchange falls from 100% at short range to 33% at long range, which is the inverse of the crystal's electronic permittivity, and is half way between at 0.3 Å.", "The study in r²SCAN has these doubts. A hole traps itself beside it by 1.01 eV, and in the perfect crystal by 1.16 eV, so the defect hardly binds it, and the energy and levels at a charge of 0 aren't counted. The hybrid ran only on its structures, so a level beside a charge of 0 isn't settled here either.", "As the Fermi level rises through the gap, the defect's charge seems to go from 0 to −1. (0/−1) isn't settled, and came out 1.81 eV above the valence-band top and 6.73 eV below the conduction-band bottom. No positive state was found to be stable in the gap (but no starting structure put a second hole into the first one's distortion).", "Counting from the valence-band top, the study from r²SCAN's energies, in HSE06's gap of 6.5 eV, has (0/−1) at 1.01 eV. That puts (0/−1) 5.48 eV below HSE06's conduction-band bottom. That study's energy at a charge of 0 isn't plain r²SCAN's, whose self-interaction tends to spread a carrier. The trapped hole's energy is taken from its orbital, as calculated in the same structure without that carrier. Not all of that study's levels are settled.", "At a charge of −1, its 10 nearest O (at first 2.73 to 3.24 Å away) move about 0.05 Å outwards, its 4 nearest B (at first 2.89 to 3.06 Å away) move about 0.05 Å inwards, and its nearest Ca (at first 3.17 Å away) moves about 0.15 Å inwards. At a charge of 0, with one unpaired electron and 79% of the atoms' spin on one O, its 10 nearest O (at first 2.73 to 3.24 Å away) move by up to 0.2 Å outwards and 0.3 Å inwards, its 4 nearest B (at first 2.89 to 3.06 Å away) move about 0.05 Å inwards, and its nearest Ca (at first 3.17 Å away) moves about 0.15 Å inwards.", "At a charge of 0, DD-RSH-CAM leaves a force of 1.5 eV/Å, net of any in the perfect cell, on an atom, so that state might gain up to some tenths of an eV by relaxing. With self-interaction taken out, the study in r²SCAN traps a hole 1.01 eV from the valence-band top, at a charge of 0. Methods can differ by half an eV or more on such a carrier, even on one structure."], "on_the_method": {"known_error": "This sort of defect wasn't checked systematically, but donors' levels deeper than 0.1 eV were 0.4 eV from measured ones on average, and anion vacancies' 0.2 eV."}}, "run_times": {"this_property": ["Our DFT code, r²SCAN DFPT permittivity and Born charges with their ground state (34 atoms, 24 k-points, further k-points of its own for the field's response): 37 s on 16 vCPUs (Intel Xeon).", "Our DFT code, RPA@r²SCAN dielectric matrix at one q-point with its ground state (34 atoms, 3 k-points, 1,652 empty bands, 150 eV screening cutoff): 72 s on 16 vCPUs (AMD EPYC).", "Our DFT code, DD-RSH-CAM single point (34 atoms, 18 k-points): 71 s on 16 vCPUs (AMD EPYC).", "Our DFT code, DD-RSH-CAM's screened stand-in single point with band energies (34 atoms, 18 k-points, bands at 3 k-points): 3.4 min on 16 vCPUs (AMD EPYC).", "Our DFT code, r²SCAN single point (34 atoms, 24 k-points): 20 s on 4 vCPUs (AMD EPYC).", "Our DFT code, HSE06 single point with band energies (34 atoms, 18 k-points, bands at 3 k-points): 2.5 min on 16 vCPUs (AMD EPYC).", "Our DFT code, r²SCAN single point with band energies (34 atoms, 75 k-points, bands at 4 k-points): 12 s on 16 vCPUs (AMD EPYC).", "Our DFT code, r²SCAN DFPT Γ-point phonons, permittivity and Born charges with their ground state (34 atoms, 24 k-points, further k-points of its own for the field's response): 1.7 min on 16 vCPUs (AMD EPYC).", "pydefect, finite-size charge corrections, 14 runs: 2 to 3 s each on 4 vCPUs, summing to 35 s.", "Its runs, timed or not, include those on the perfect crystal, and the semilocal search for the defect's structures."]}}